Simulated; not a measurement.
{"material": "amorphous Si₇₁La₂₁B₈ oxynitride with 67% N", "nominal_atomic_percent": {"B": 3.35, "La": 8.79, "N": 38.96, "O": 19.19, "Si": 29.71}, "how_its_cells_were_made": "The learned potential PET-MAD-S 1.6 cooled 6 melts of about 99 atoms (starting temperature 3900 to 4300 K) at 110 to 120 K/ps, with its pressure corrected to DFT's, to 45% of their starting temperature, and then to 300 K in a few ps. VASP, in r²SCAN+rVV10 without spin, then relaxed each glass's atoms and volume at 0 K. Springs kept the hot anions from pairing. So fast a quench leaves more disorder than a real glass has, and the composition may really crystallise or unmix.", "caution": "Some of these results are doubtful; see the notes after them.", "cells": 6, "density": {"method": "The volume that VASP's r²SCAN+rVV10 gave after the learned potential's quench.", "known_error": "It was 4% from the measured density (root mean square) in 45 oxide glasses and dense films.", "g_per_cm3": 3.76}, "thermal_conductivity": {"method": "Calculated by the harmonic theory of Allen and Feldman, in r²SCAN+rVV10 without spin, by our plane-wave PAW DFT code. That relaxed each cell's atoms again at its volume, to 0.003 eV/Å, and found its force constants by perturbation theory, at 500 eV and Γ. They were interpolated to 4×4×4 wavevectors, with the long-ranged forces of the Born charges. A mode's diffusivity sums its couplings to the others by the heat flux, and we gave that sum's delta function a Gaussian's standard deviation of 1.5 to 1.6 meV, which is four spacings of the lower half of the modes. The modes have Bose–Einstein statistics, and the structure is frozen at every temperature. Anharmonicity, the long free paths of sound waves, any electrons' heat and a film's interfaces are left out.", "known_error": "It usually reads low, and it failed its check on films. For about 55 bulk oxide glasses at room temperature, it gave a median 0.8 of the measured value, and 0.65 to 1.1 for eight in ten. About a quarter of those were measured as diffusivities, which we multiplied by our own heat capacities. For 19 oxide and nitride films the median was 0.8 too, but that range was 0.5 to 1.6, and it predicted the changes between one laboratory's films no better than assuming none. In–Zn and In–Ga–Zn oxides read 0.45 to 0.75, and no oxide of Hf or Zr could be checked. Other temperatures are nearly unchecked, and the cold values can be much lower still, as Si₃N₄'s was at 100 K.", "numerical_tests": "In tests on three to fourteen oxide cells each, other k-points, a higher cutoff or HSE06 moved the value at 300 K by under 2%. Twice the atoms moved Al₂O₃'s by 2%, and SiO₂'s by −1 ± 8%. VASP's force constants, with our own sum, agreed within 3% in two cells.", "at_300_k_w_per_m_k": 0.822, "its_standard_error_over_the_cells": 0.02, "by_cell_at_300_k_w_per_m_k": {"1": 0.832, "2": 0.877, "3": 0.812, "4": 0.856, "5": 0.778, "6": 0.778}, "thermal_diffusivity_at_300_k_mm2_per_s": 0.425, "by_temperature_w_per_m_k": {"100 K": 0.338, "150 K": 0.512, "200 K": 0.646, "250 K": 0.746, "300 K": 0.822, "400 K": 0.925, "500 K": 0.987, "600 K": 1.03}}, "minimum_thermal_conductivity": {"method": "Cahill and Pohl's formula, for comparison, with the speeds of sound from Voigt's averages of VASP's r²SCAN+rVV10 elastic constants. For those a learned potential proposed how the ions follow a strain.", "known_error": "For about 75 oxides and nitrides, the value at 300 K was a median 1.0 times the measured one, and 0.7 to 1.6 for eight in ten. Such cells' Young's moduli average about a fifth under the measured ones, so the speeds are probably a tenth low.", "longitudinal_and_transverse_speeds_km_per_s": [6.87, 3.83], "at_300_k_w_per_m_k": 1.2, "at_high_temperature_w_per_m_k": 1.5}, "thermodynamics": {"method": "Our harmonic sums over the same r²SCAN+rVV10 modes of our DFT code, at constant volume.", "known_error": "They weren't checked against measurements. They leave out anharmonicity, expansion, the glass transition and the configurational entropy.", "heat_capacity_j_per_g_k": {"100 K": 0.175, "150 K": 0.279, "200 K": 0.371, "250 K": 0.449, "300 K": 0.515, "400 K": 0.612, "500 K": 0.676, "600 K": 0.719}, "vibrational_entropy_at_300_k_j_per_k_and_mole_of_atoms": 14.0, "zero_point_energy_mev_per_atom": 100.0}, "vibrations": {"method": "Our sums over the same harmonic r²SCAN+rVV10 modes and Allen–Feldman diffusivities of our DFT code, with the cells pooled. A participation ratio is 1 where all atoms share a mode's energy equally.", "known_error": "They weren't checked against measurements. In four cells of various glasses, VASP's wavenumbers agreed within about 5 cm⁻¹ (root mean square). So small a cell describes the lowest band poorly, and overstates a localised mode's participation ratio.", "columns": ["per cent of the modes", "their mean diffusivity in mm²/s", "per cent of the conductivity at 300 K", "their mean participation ratio at Γ", "per cent of the infrared intensity at Γ, by the Born charges of every cell"], "by_wavenumber_per_cm": {"0 to 100": [5.9, 0.592, 13.4, 0.09, 0.6], "100 to 200": [11.0, 0.485, 19.9, 0.29, 2.7], "200 to 300": [11.8, 0.508, 20.6, 0.45, 2.7], "300 to 400": [12.2, 0.481, 18.2, 0.46, 4.0], "400 to 500": [11.6, 0.412, 12.9, 0.44, 7.9], "500 to 600": [8.2, 0.325, 6.0, 0.37, 6.8], "600 to 700": [7.3, 0.241, 3.3, 0.3, 6.3], "700 to 800": [7.4, 0.198, 2.1, 0.26, 12.3], "800 to 900": [7.6, 0.19, 1.6, 0.21, 18.0], "900 to 1000": [6.0, 0.198, 1.0, 0.17, 14.9], "1000 to 1100": [5.7, 0.194, 0.7, 0.14, 11.5], "1100 to 1200": [3.3, 0.147, 0.2, 0.08, 5.7], "1200 to 1300": [1.1, 0.066, 0.0, 0.03, 2.9], "1300 to 1400": [0.5, 0.049, 0.0, 0.02, 2.0], "1400 to 1500": [0.1, 0.021, 0.0, 0.02, 0.5], "1700 to 1800": [0.2, 0.037, 0.0, 0.02, 1.1], "1800 to 1900": [0.1, 0.02, 0.0, 0.02, 0.3]}}, "dielectric_response": {"method": "Perturbation theory in r²SCAN+rVV10 by our DFT code, on a shifted 2×2×2 mesh, with the ions' part from the harmonic modes at Γ. One soft mode can dominate that part in a cell, so these are medians over every cell.", "known_error": "These weren't themselves checked against measurements. In 356 oxide cells both constants were a median 2% above those of a method in VASP, whose static constant erred by about 25% against measured oxides. That one was 1.6 to 1.8 times too high for five of nine films with much La or Zr, and only 0.4 to 0.6 of the four highest measured constants, those of Nb₂O₅, SrTa₂O₆, LaLuO₃ and a bismuth borate.", "electronic_dielectric_constant": 3.95, "static_dielectric_constant": 11.5, "mean_born_charges_e": {"B": 1.91, "La": 4.0, "N": -2.47, "O": -2.12, "Si": 3.2}}, "notes_on_the_results": {"caution": ["In these cells, as last relaxed in r²SCAN+rVV10 by our DFT code, boron has only two neighbours within 2 Å at 4 of 20 sites. The learned potential's fast quench often leaves such atoms, which a real glass needn't have. In r²SCAN+rVV10, cells with them typically have a harmonic mode at 1,800 to 2,100 cm⁻¹, which cells without them lack."]}, "run_times": ["r²SCAN+rVV10 relaxation, perturbation theory with a field and Allen–Feldman sums in our DFT code, 6 runs (98 to 103 atoms): 304 to 514 s each on 16 vCPUs (AMD EPYC)."]}